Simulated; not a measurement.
{"formula": "La10MgGa9O30", "space_group": "P-1", "property": "plasma frequency and Fermi velocity", "method": {"name": "r²SCAN", "program": "The DFT code and BoltzTraP2 26.3.1", "known_error": "In our tests on 28 metals, its plasma frequencies missed the measured ones by 13% in the median and were mostly too high, most of all in the magnets Fe and FeSn, at 1.7 and 2.6 times the measured."}, "notes": ["BoltzTraP2 interpolated the bands from 4804 irreducible k-points. The sums over the Fermi surface are at 300 K, without spin–orbit coupling. The plasma frequency is Drude's, unscreened. All electrons are taken to have one mean free path λ, which isn't calculated. Correlations that make electrons heavier are left out."], "caution": "The crystal's structure or ground state is in some doubt; see the notes after the results.", "structure": {"cell": {"a": 7.797, "b": 9.446, "c": 9.569, "alpha": 81.19, "beta": 66.29, "gamma": 66.62}, "sites": [["La", "2i", 0.0489, 0.2982, 0.0994], ["La", "2i", 0.1502, 0.9007, 0.2976], ["La", "2i", 0.2501, 0.5, 0.5002], ["La", "2i", 0.3454, 0.0993, 0.7026], ["La", "2i", 0.4463, 0.7026, 0.9008], ["Mg", "1a", 0, 0, 0], ["Ga", "1d", 0.5, 0, 0], ["Ga", "2i", 0.1005, 0.599, 0.2004], ["Ga", "2i", 0.1999, 0.2004, 0.4003], ["Ga", "2i", 0.3012, 0.8001, 0.5989], ["Ga", "2i", 0.3999, 0.4001, 0.7996], ["O", "2i", -0.0035, 0.1932, 0.8722], ["O", "2i", 0.013, 0.3274, 0.5857], ["O", "2i", 0.037, 0.7872, 0.6374], ["O", "2i", 0.1612, 0.4158, 0.7629], ["O", "2i", 0.199, 0.0134, 0.5249], ["O", "2i", 0.1922, 0.8737, 0.806], ["O", "2i", 0.2017, 0.3873, 0.2735], ["O", "2i", 0.2143, 0.5252, 0.9866], ["O", "2i", 0.2458, 0.9861, 0.0367], ["O", "2i", 0.363, 0.6127, 0.1636], ["O", "2i", 0.3972, 0.2136, 0.923], ["O", "2i", 0.3879, 0.0767, 0.2138], ["O", "2i", 0.4007, 0.5862, 0.6735], ["O", "2i", 0.4117, 0.7256, 0.3877], ["O", "2i", 0.434, 0.1895, 0.4408]], "relaxed_in": "r²SCAN", "starting_structure": "a calculated one from the Materials Project"}, "values": {"plasma_frequency_eV": 0.9, "rms_fermi_velocity_1e5_m_per_s": 0.93, "resistivity_times_mean_free_path_1e-16_ohm_m2": 62.1, "lowest_plasma_frequency_eV": 0.74, "highest_plasma_frequency_eV": 1.13, "resistivity_times_mean_free_path_along_best_axis_1e-16_ohm_m2": 41.4, "resistivity_times_mean_free_path_along_worst_axis_1e-16_ohm_m2": 88.1}, "ground_state": {"method": "r²SCAN", "program": "dft", "energy_above_hull_meV_per_atom": 19, "magnetic_order": "none"}, "notes_on_the_results": {"notes": ["The plasma frequency is 1.13 eV at 18° from b, 0.78 at 14° from [10−1] and 0.74 at 6° from [1−11], with a root mean square of 0.90. On their own k-mesh, these sums have 0.42 states per eV and atom at the Fermi level.", "The resistivity times λ is 41.4 × 10⁻¹⁶ Ω m² at 20° from b, 77.9 at 7° from [10−1] and 88.1 at 13° from [1−11], with a harmonic mean of 62.1.", "The remaining notes are on the crystal's structure and ground state.", "The ground state's Fermi level lies less than 0.1 eV below a gap of about 4.8 eV, with 1 hole between them for every 50 atoms. A functional without exact exchange, or a high symmetry, can spread out a carrier that the real crystal traps."]}, "run_times": {"this_property": ["r²SCAN single point with band energies, 22 runs (50 atoms, 80 k-points): from 90 s (bands at 76 k-points) to 7.6 min (bands at 320 k-points) on 16 vCPUs, summing to 96 min.", "BoltzTraP2, band interpolation and Boltzmann transport, 4 runs (50 atoms, 14 bands): from 3 s (76 irreducible k-points) to 14 s (1,668 irreducible k-points) on 4 vCPUs (AMD EPYC), summing to 25 s.", "BoltzTraP2, band interpolation and Boltzmann transport (50 atoms, 14 bands, 4,804 irreducible k-points): 2.8 min on 32 vCPUs (AMD EPYC).", "Together these used 27 vCPU-hours."]}}